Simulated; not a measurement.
{"formula": "PbTi(PO4)2", "space_group": "C2/c", "property": "phonon spectrum", "method": {"name": "harmonic phonons by finite displacements in r²SCAN", "program": "Our DFT code for the forces and phonopy 4.13 for the interpolation, with our own scripts for the force constants and sums", "known_error": "In our tests of r²SCAN, 11 of 136 crystals with a measured structure had an imaginary mode, and in 7 crystals whose lowest mode was at 20i to 73i cm⁻¹, VASP's lay within 9 cm⁻¹ of it."}, "notes": ["The force constants are from frozen waves at 6 distinct wavevectors, on a superlattice that is at least 10 Å across.", "The LO–TO splitting is from Born charges and ε∞ found by perturbation theory in our DFT code with r²SCAN.", "The optical frequencies at Γ are without the shift of the longitudinal modes.", "The zone's boundary is listed only where a wave doubles the cell.", "The dispersion's lines are in the reciprocal axes of the conventional cell, and run from Γ up to the wave that doubles the primitive cell. A point with * is interpolated, which is least sure for the lowest branches, and can make a real mode imaginary. At ζ = 0 the longitudinal modes have their shift for that direction. A mode with * that lies below the lowest calculated one may be the interpolation's own error.", "A negative frequency is an imaginary one.", "Wavevectors q are in the reciprocal axes of the conventional cell.", "The vibrations are calculated without spin–orbit coupling, which can shift them with such heavy atoms.", "The remaining notes are on the crystal's structure and ground state.", "In a wide-gap oxide of Ti, V, Nb, Ta, Mo or W, the gap in r²SCAN is typically 0 to 15% below the measured edge of absorption, by our tests."], "caution": "Some of these results are doubtful; see the notes after them.", "structure": {"cell": {"a": 16.72, "b": 5.18, "c": 8.249, "beta": 116.22}, "sites": [["Pb", "4e", 0, 0.662, 0.25], ["Ti", "4c", 0.25, 0.25, 0], ["P", "8f", 0.1441, 0.2374, 0.2585], ["O", "8f", 0.0505, 0.2923, 0.1137], ["O", "8f", 0.1478, 0.0247, 0.8511], ["O", "8f", 0.169, 0.4551, 0.4025], ["O", "8f", 0.2142, 0.2313, 0.1865]], "relaxed_in": "r²SCAN", "starting_structure": "a calculated one from the Materials Project"}, "values": {"has_imaginary_modes": true, "most_imaginary_frequency_cm-1": -13, "most_imaginary_at": "Γ", "highest_frequency_cm-1": 1179, "optical_frequencies_at_gamma_cm-1": [-13, 55, 58, 75, 76, 81, 104, 105, 113, 131, 141, 143, 160, 160, 183, 185, 191, 209, 236, 236, 239, 242, 252, 271, 276, 284, 287, 293, 299, 310, 353, 362, 389, 394, 396, 407, 427, 431, 452, 459, 474, 516, 526, 534, 542, 561, 577, 580, 586, 617, 630, 637, 681, 928, 929, 949, 952, 954, 969, 979, 1001, 1010, 1019, 1036, 1062, 1067, 1078, 1161, 1164], "highest_longitudinal_frequency_at_gamma_cm-1": 1165, "frequencies_at_zone_boundary_cm-1": {"q = (1, 0, 0)": [-8, 43, 49, 54, 56, 60, 74, 88, 90, 103, 105, 113, 122, 133, 162, 169, 171, 182, 191, 197, 217, 218, 232, 233, 234, 257, 269, 273, 285, 293, 299, 299, 312, 343, 360, 402, 405, 409, 421, 423, 430, 448, 452, 500, 525, 526, 533, 543, 564, 571, 585, 585, 628, 634, 657, 675, 930, 930, 949, 953, 955, 969, 979, 1000, 1008, 1026, 1035, 1069, 1075, 1157, 1161, 1178], "q = (1/2, 1/2, 0)": [-5, 45, 50, 58, 62, 64, 100, 101, 115, 116, 140, 141, 158, 164, 178, 181, 186, 195, 209, 210, 216, 220, 234, 240, 257, 264, 265, 265, 282, 288, 291, 297, 332, 337, 382, 384, 388, 388, 408, 416, 430, 433, 456, 456, 513, 513, 552, 556, 575, 584, 602, 602, 622, 622, 655, 655, 936, 937, 963, 963, 968, 971, 1007, 1008, 1016, 1016, 1060, 1063, 1067, 1118, 1164, 1165], "q = (1/2, 1/2, 1/2)": [29, 35, 49, 57, 66, 76, 88, 94, 112, 115, 132, 136, 152, 161, 163, 171, 208, 210, 212, 218, 219, 225, 246, 247, 250, 260, 268, 270, 284, 284, 287, 291, 300, 305, 388, 390, 394, 398, 400, 405, 439, 451, 453, 459, 513, 515, 556, 558, 568, 584, 594, 608, 624, 625, 650, 651, 937, 937, 957, 958, 968, 975, 1005, 1007, 1017, 1021, 1056, 1070, 1081, 1093, 1163, 1172], "q = (0, 0, 1/2)": [40, 40, 46, 46, 57, 57, 83, 83, 97, 97, 109, 109, 129, 129, 158, 158, 191, 191, 204, 204, 218, 218, 221, 221, 237, 237, 264, 264, 296, 296, 313, 313, 360, 360, 381, 381, 400, 400, 402, 402, 453, 453, 466, 466, 525, 525, 544, 544, 568, 568, 588, 588, 630, 630, 666, 666, 933, 933, 951, 951, 971, 971, 1001, 1001, 1020, 1020, 1056, 1056, 1102, 1102, 1166, 1166], "q = (1, 0, 1/2)": [40, 40, 50, 50, 66, 66, 77, 77, 90, 90, 108, 108, 136, 136, 151, 151, 193, 193, 199, 199, 212, 212, 225, 225, 257, 257, 260, 260, 294, 294, 313, 313, 351, 351, 383, 383, 406, 406, 411, 411, 437, 437, 450, 450, 521, 521, 541, 541, 571, 571, 583, 583, 644, 644, 666, 666, 931, 931, 952, 952, 972, 972, 993, 993, 1020, 1020, 1052, 1052, 1106, 1106, 1175, 1175]}, "dispersion_cm-1": {"(ζ, 0, 0)": {"ζ = 0": [0, 0, 0, 6, 55, 58, 75, 76, 103, 105, 113, 131, 141, 141, 143, 160, 163, 185, 189, 191, 209, 236, 236, 239, 242, 252, 271, 276, 286, 291, 293, 299, 310, 353, 362, 394, 396, 397, 407, 427, 452, 455, 474, 497, 524, 526, 534, 543, 561, 577, 580, 588, 617, 630, 656, 681, 929, 931, 949, 952, 955, 969, 979, 1001, 1010, 1025, 1036, 1067, 1078, 1157, 1161, 1164], "ζ = 1/2*": [-5, 31, 35, 46, 50, 61, 69, 75, 103, 103, 113, 116, 129, 138, 153, 162, 178, 180, 187, 198, 206, 230, 234, 236, 237, 255, 270, 274, 286, 293, 294, 299, 311, 349, 361, 398, 400, 401, 411, 424, 448, 453, 460, 498, 524, 525, 534, 543, 563, 573, 583, 587, 625, 629, 657, 679, 930, 930, 949, 953, 955, 969, 979, 1000, 1009, 1025, 1036, 1068, 1077, 1157, 1161, 1171], "ζ = 1": [-8, 43, 49, 54, 56, 60, 74, 88, 90, 103, 105, 113, 122, 133, 162, 169, 171, 182, 191, 197, 217, 218, 232, 233, 234, 257, 269, 273, 285, 293, 299, 299, 312, 343, 360, 402, 405, 409, 421, 423, 430, 448, 452, 500, 525, 526, 533, 543, 564, 571, 585, 585, 628, 634, 657, 675, 930, 930, 949, 953, 955, 969, 979, 1000, 1008, 1026, 1035, 1069, 1075, 1157, 1161, 1178]}, "(0, ζ, 0)": {"ζ = 0": [-13, 0, 0, 0, 55, 58, 75, 78, 81, 104, 105, 113, 131, 141, 146, 160, 160, 183, 185, 192, 209, 236, 237, 239, 242, 254, 271, 276, 284, 287, 296, 310, 348, 353, 389, 394, 396, 403, 427, 431, 443, 452, 459, 492, 516, 529, 534, 543, 561, 577, 580, 586, 617, 630, 637, 681, 928, 949, 952, 954, 969, 975, 1001, 1010, 1019, 1036, 1043, 1062, 1078, 1130, 1161, 1164], "ζ = 1/2*": [-8, 44, 48, 56, 63, 66, 98, 103, 114, 125, 128, 150, 154, 168, 172, 182, 184, 199, 210, 211, 212, 223, 236, 237, 256, 264, 264, 266, 280, 289, 291, 297, 333, 337, 382, 384, 385, 391, 407, 418, 426, 437, 454, 457, 512, 513, 551, 558, 573, 590, 591, 607, 621, 623, 654, 656, 936, 937, 962, 964, 967, 972, 1006, 1009, 1010, 1021, 1061, 1062, 1065, 1118, 1160, 1169], "ζ = 3/4*": [-16, 37, 43, 59, 60, 71, 83, 89, 92, 113, 132, 136, 142, 162, 169, 175, 185, 190, 206, 208, 212, 217, 224, 227, 250, 254, 262, 264, 287, 289, 299, 318, 325, 339, 373, 388, 390, 416, 416, 421, 423, 447, 453, 463, 514, 518, 536, 543, 573, 584, 592, 597, 622, 628, 654, 668, 931, 945, 957, 963, 967, 971, 983, 1006, 1011, 1022, 1045, 1069, 1071, 1137, 1158, 1172], "ζ = 1": [-8, 43, 49, 54, 56, 60, 74, 88, 90, 103, 105, 113, 122, 133, 162, 169, 171, 182, 191, 197, 217, 218, 232, 233, 234, 257, 269, 273, 285, 293, 299, 299, 312, 343, 360, 402, 405, 409, 421, 423, 430, 448, 452, 500, 525, 526, 533, 543, 564, 571, 585, 585, 628, 634, 657, 675, 930, 930, 949, 953, 955, 969, 979, 1000, 1008, 1026, 1035, 1069, 1075, 1157, 1161, 1178]}, "(0, 0, ζ)": {"ζ = 0": [0, 0, 0, 41, 55, 58, 75, 76, 98, 104, 105, 113, 131, 141, 143, 160, 164, 184, 185, 191, 209, 236, 236, 239, 242, 252, 271, 276, 287, 293, 299, 310, 353, 362, 378, 394, 396, 407, 413, 427, 434, 452, 459, 474, 526, 534, 542, 543, 561, 577, 580, 591, 617, 630, 652, 681, 929, 937, 949, 952, 969, 979, 998, 1001, 1010, 1036, 1041, 1067, 1078, 1131, 1161, 1164], "ζ = 1/4*": [16, 30, 37, 53, 57, 68, 73, 80, 93, 96, 106, 109, 122, 138, 149, 159, 180, 190, 193, 198, 207, 227, 228, 236, 239, 254, 264, 272, 291, 295, 297, 324, 339, 367, 376, 396, 397, 404, 405, 416, 444, 452, 457, 474, 523, 531, 544, 544, 564, 572, 584, 590, 623, 633, 653, 678, 931, 936, 949, 952, 969, 976, 1000, 1001, 1012, 1030, 1047, 1062, 1085, 1122, 1162, 1167], "ζ = 1/2": [40, 40, 46, 46, 57, 57, 83, 83, 97, 97, 109, 109, 129, 129, 158, 158, 191, 191, 204, 204, 218, 218, 221, 221, 237, 237, 264, 264, 296, 296, 313, 313, 360, 360, 381, 381, 400, 400, 402, 402, 453, 453, 466, 466, 525, 525, 544, 544, 568, 568, 588, 588, 630, 630, 666, 666, 933, 933, 951, 951, 971, 971, 1001, 1001, 1020, 1020, 1056, 1056, 1102, 1102, 1166, 1166]}}, "density_of_states": {"bin_width_cm-1": 100, "percent_of_modes": [11, 14, 18, 9, 10, 11, 6, 0, 0, 9, 9, 4], "percent_imaginary": 0.2}, "mean_frequency_cm-1": null, "zero_point_energy_meV_per_atom": null, "vibrational_entropy_J_per_K_mol_atoms": null, "isochoric_heat_capacity_J_per_K_mol_atoms": null}, "ground_state": {"method": "r²SCAN", "program": "our DFT code", "energy_above_hull_meV_per_atom": 0, "magnetic_order": "none"}, "notes_on_the_results": {"notes": ["There are imaginary modes at 3 of the 6 wavevectors that were calculated. The lowest calculated mode is 13i cm⁻¹ at Γ. It has 52% of its kinetic energy on Pb, 26% on O and 12% on P, and moves the atoms mostly along c. So the crystal would probably distort at 0 K, unless zero-point motion prevents it. Heat can make such a structure stable, which harmonic phonons can't show.", "The sums over the modes don't count as values, since they need every mode to be real. With every imaginary mode, which is 0.2% of all, taken as a real one of the same size, the sums over the zone give a mean frequency of 469 cm⁻¹, a zero-point energy of 87.2 meV per atom, and at 298 K an entropy of 19.0 and a heat capacity of 16.6 J/(K·mol of atoms). The lowest gap in the spectrum runs from 608 to 617 cm⁻¹."]}, "run_times": {"this_property": ["Our DFT code, r²SCAN single point, 172 runs: from 11 s (24 atoms, 64 k-points) to 36 s (48 atoms, 32 k-points) on 16 vCPUs (AMD EPYC), summing to 62 min.", "Our DFT code, r²SCAN DFPT permittivity and Born charges with their ground state (24 atoms, 36 k-points, further k-points of its own for the field's response): 26 s on 16 vCPUs (AMD EPYC).", "phonopy, phonon spectrum and thermal properties from given force constants (24 atoms): 44 s on 4 vCPUs (Intel Xeon).", "phonopy, phonon density of states from given force constants (24 atoms): 15 s on 4 vCPUs (Intel Xeon).", "phonopy, phonon dispersion from given force constants (24 atoms): 2 s on 4 vCPUs (Intel Xeon).", "Together these used 17 vCPU-hours."]}}